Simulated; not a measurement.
{"formula": "Sc2Ir4AlSi3", "space_group": "P-4m2", "property": "electric field gradients and quadrupole couplings", "method": {"name": "r²SCAN", "program": "dft", "known_error": "These runs use's own PAW data, which differ from the ground state's."}, "notes": ["The gradients are for atoms at rest. Vzz is the tensor's principal value of largest size. A coupling is the size of eQVzz/h, for the isotope's tabulated quadrupole moment Q (Stone, IAEA, INDC(NDS)-0833, 2021). A site's number counts its element's sites in the structure's order.", "Spin–orbit coupling is left out, which can move the gradients at and beside Ir. In our tests it moved some heavy elements' by next to nothing, and Bi's in Bi₂Se₃ by over half."], "caution": "Some of these results are doubtful; see the notes after them.", "values": {"sites": {"Sc": {"Vzz_1e21_V_per_m2": 1.93, "asymmetry": 0.24, "isotope": "45Sc", "quadrupole_coupling_size_MHz": 10.3, "highest_NQR_line_MHz": 2.19}, "Ir1": {"Vzz_1e21_V_per_m2": 19.5, "asymmetry": 0.0, "Vzz_axis": "along c", "isotope": "191Ir", "quadrupole_coupling_size_MHz": 385, "highest_NQR_line_MHz": 192}, "Ir2": {"Vzz_1e21_V_per_m2": 19.0, "asymmetry": 0.0, "Vzz_axis": "along c", "isotope": "191Ir", "quadrupole_coupling_size_MHz": 376, "highest_NQR_line_MHz": 188}, "Ir3": {"Vzz_1e21_V_per_m2": 13.6, "asymmetry": 0.15, "Vzz_axis": "at right angles to c", "isotope": "191Ir", "quadrupole_coupling_size_MHz": 269, "highest_NQR_line_MHz": 135}, "Al": {"Vzz_1e21_V_per_m2": -0.72, "asymmetry": 0.0, "isotope": "27Al", "quadrupole_coupling_size_MHz": 2.54, "highest_NQR_line_MHz": 0.761}, "Si1": {"Vzz_1e21_V_per_m2": null}, "Si2": {"Vzz_1e21_V_per_m2": -2.69, "asymmetry": 0.06}}}, "structure": {"cell": {"a": 3.999, "c": 10.011}, "sites": [["Sc", "2g", 0, 0.5, 0.2447], ["Ir", "1a", 0, 0, 0], ["Ir", "1b", 0.5, 0.5, 0], ["Ir", "2g", 0, 0.5, 0.6404], ["Al", "1c", 0.5, 0.5, 0.5], ["Si", "1d", 0, 0, 0.5], ["Si", "2g", 0, 0.5, 0.8704]], "relaxed_in": "r²SCAN", "starting_structure": "a calculated one from the Alexandria database"}, "ground_state": {"method": "r²SCAN", "program": "dft", "energy_above_hull_meV_per_atom": 84, "magnetic_order": "none"}, "notes_on_the_results": {"notes": ["In 10²¹ V/m², Vzz comes out as −0.1 (asymmetry 0.00) at Si1. That isn't given as a value, since it changes much with the k-points.", "By Löwdin's projections in the DFT code, Ir1's d orbitals hold 8.14 electrons, and dxy + dx²−y² − (dxz + dyz)/2 − dz² is −0.19, with z along the axis of Vzz; Ir2's d orbitals hold 8.13 electrons, and dxy + dx²−y² − (dxz + dyz)/2 − dz² is −0.16, with z along the axis of Vzz; Ir3's d orbitals hold 8.26 electrons, and dxy + dx²−y² − (dxz + dyz)/2 − dz² is −0.09, with z along the axis of Vzz. These counts move charge from anions to cations, so they compare only between sites with like neighbours, and to about 0.03 electron. A positive imbalance makes Vzz more positive, but uneven p orbitals, which aren't counted, often outweigh it.", "The gradient at Ir1, Ir2 and Ir3 is less sure than the known error says.", "At Sc, Al and Si2, a coarser mesh of k-points may change the gradient by up to a quarter, or by 0.04 × 10²¹ V/m² where it is small."]}, "run_times": {"this_property": ["r²SCAN single point with electric field gradients (10 atoms, 2,560 k-points): 2.8 min on 4 vCPUs (Intel Xeon).", "r²SCAN single point with electric field gradients on a coarser k-mesh as a check (10 atoms, 1,152 k-points): 32 s on 4 vCPUs (Intel Xeon).", "r²SCAN single point (10 atoms, 588 k-points): 46 s on 4 vCPUs (Intel Xeon).", "Together these used 17 vCPU-minutes."]}}